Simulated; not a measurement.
{"formula": "Ag3NbSe2S2", "space_group": "Cmm2", "property": "point defect", "of": {"defect": "Cr on Nb's site"}, "method": {"name": "r²SCAN+rVV10 supercell at one k-point, searched from several starting structures in PBEsol, corrected for its size, and set against HSE06's band edges", "program": "VASP 6.6.1, with our DFT code for the band edges and the permittivity, and pydefect 0.10.1 for the correction", "known_error": "Twenty-nine levels of Ti to Cu, nearly all in tetrahedral semiconductors, were 0.2 eV from measured ones on average, but both in gaps of over 3.5 eV were 0.8 too high; formation energies were 0.5 eV off for Schottky and Frenkel pairs, nearly all in halides, and a like calculation of neutral oxygen vacancies was 0.8 eV off."}, "notes": ["Charges from +1 to −1 were calculated, in a supercell of 48 atoms whose images lie 10.7 Å apart. There, at one mean-value k-point, away from Γ, VASP relaxed 16 defect structures with PBEsol, and then, with r²SCAN+rVV10, the best at each charge that the defect held. A relaxation stops, often at its first step in the second functional, once it is predicted to gain under 4 meV more in the first or 8 meV in the second, and that gain is counted. One that runs out of steps may have up to 50 meV left. The size correction (after Kumagai and Oba) uses a static permittivity of 5.5 to 5.7 by axis.", "Only the nearest neighbours are listed, so longer bonds may be left out.", "The remaining notes are on the crystal's structure and ground state.", "r²SCAN+rVV10 puts Cu's and Ag's filled d levels too high, so such a compound's gap is typically 0.6 to 1.1 eV too narrow, and can close."], "caution": "Some of these results are doubtful; see the notes after them.", "values": {"host_band_gap_eV": 2.28, "stable_charges": [0, -1], "further_charges_may_be_stable": true, "transition_levels": [{"charges": "0/-1", "above_valence_band_eV": 0.68, "below_conduction_band_eV": 1.6}], "formation_energy_with_fermi_level_at_valence_band_top_eV": {"+1": 2.07, "0": 1.87, "-1": 2.55}, "formation_energy_with_fermi_level_in_mid_gap_eV": 1.41, "growth_for_these_energies": {"favours_the_defect": "most", "chemical_potentials_from_elements_at_0_K_eV": {"Cr": -2.57, "Nb": -3.29}, "in_equilibrium_with": ["the phases into which the crystal would decompose, in its place", "solid AgSe₂ (structure by analogy)", "solid Ag₂Se from the Materials Project", "solid AgNb₃S₆ (structure by analogy)", "solid AgNbS₃ (structure by analogy)", "solid CrNb₄S₈ from the Materials Project"]}, "unpaired_electrons": {"0": 1, "-1": 2}, "capture_of_a_carrier": {"charge_before": 0, "captures": "electron", "zero_phonon_line_eV": 1.6, "relaxation_energy_eV": 0.07, "mean_phonon_energy_meV": null, "huang_rhys_factor": null, "classical_barrier_to_nonradiative_capture_eV": null, "emission_peak_if_radiative_eV": 1.53, "emission_width_at_300_K_eV": 0.14}}, "structure": {"cell": {"a": 8.347, "b": 8.773, "c": 6.051}, "sites": [["Ag", "2a", 0, 0, 0], ["Ag", "4c", 0.25, 0.25, 0.4981], ["Nb", "2a", 0, 0, 0.4995], ["Se", "4d", 0.2452, 0, 0.7348], ["S", "4e", 0, 0.2163, 0.2748]], "relaxed_in": "r²SCAN+rVV10", "starting_structure": "a calculated one from the Open Quantum Materials Database"}, "ground_state": {"method": "r²SCAN+rVV10", "program": "our DFT code", "energy_above_hull_meV_per_atom": 60, "magnetic_order": "none"}, "notes_on_the_results": {"notes": ["Aligned by the mean electrostatic potential, HSE06's valence-band top lies 0.34 eV below r²SCAN+rVV10's, and its conduction-band bottom 0.30 eV above r²SCAN+rVV10's, whose gap is 1.64 eV with the supercell's settings. Unless it is said below, a deep level stays put while those edges move, so its depth changes by that edge's shift.", "No positive state was found to be stable in the gap (though the crossing (+1/0) lies only 0.20 eV inside the valence band).", "At a charge of 0, with one unpaired electron and 76% of the atoms' spin on one Cr, it has 2 S at 2.22 Å and 2 Se at 2.39 Å, where Nb had 2 S at 2.33 Å and 2 Se at 2.49 Å. At a charge of −1, with two unpaired electrons and 88% of the atoms' spin on one Cr, it has 2 S at 2.25 Å and 2 Se at 2.41 Å, where Nb had 2 S at 2.33 Å and 2 Se at 2.49 Å.", "These energies put the crystal 60 meV per atom above its competing phases of other formulas, so it is taken as level with them, which narrows the chemical potentials' range or fixes them.", "At a charge of 0 the defect can capture an electron from the conduction-band bottom, which frees 1.60 eV. The atoms then move, by 1.5 amu^½ Å in mass-weighted distance, and give 0.07 eV to phonons, so the emission peaks at 1.53 eV. They relax too little within the cell for the phonons' energy to be told from noise, but by a classical estimate the band is 0.14 eV wide at half its height at 300 K. As it came, that energy is 29 meV, for a Huang–Rhys factor of 2.5, which is only for information. The two states' parabolas cross 8.1 eV up, which is the classical barrier to capture without light. Any error in HSE06's gap passes into these energies. This isn't the light of a transition within Cr's own d or f shells, which wasn't calculated. With so little relaxation the barrier can't be told from noise either. In our tests in GaN, this method's emission peaks were 0.15 to 0.9 eV too low.", "Where Cr has a partly filled d or f shell, its levels are less sure, since r²SCAN misplaces such a shell. At a charge of +1 a state with two unpaired electrons lay lowest in PBEsol, but had some of its charge in a band. So the one that was kept, with no unpaired electrons, may be an excited state, and that charge more stable than it seems.", "No growth is in equilibrium with so unstable a crystal. Its own atoms' chemical potentials are on average 0.06 eV higher than those that are used, and one element's may be many times that, which would shift the formation energies, but not the levels."]}, "run_times": {"this_property": ["Our DFT code, r²SCAN single point, 2 runs (8 atoms): 8 s (48 k-points) and 15 s (180 k-points) on 4 vCPUs (AMD EPYC).", "Our DFT code, r²SCAN single point with band energies, 3 runs (8 atoms, 48 k-points): from 15 s (bands at 7 k-points) to 20 s (bands at 70 k-points) on 4 vCPUs (AMD EPYC), summing to 52 s.", "Our DFT code, HSE06 single point with band energies (8 atoms, 54 k-points, bands at 4 k-points): 70 s on 16 vCPUs (AMD EPYC).", "Our DFT code, r²SCAN single point with band energies (8 atoms, 108 k-points, bands at 4 k-points): 11 s on 4 vCPUs (AMD EPYC).", "Our DFT code, r²SCAN DFPT Γ-point phonons, permittivity and Born charges with their ground state (8 atoms, 105 k-points, further k-points of its own for the field's response): 35 s on 16 vCPUs (AMD EPYC).", "pydefect, finite-size charge corrections, 18 runs: 2 s each on 4 vCPUs, summing to 36 s.", "Its runs, timed or not, include those on the perfect crystal, and any on an element, but not those behind its hull of competing phases."]}}